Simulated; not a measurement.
{"formula": "Ce2AsBr2", "space_group": "P-3m1", "property": "band gap", "method": {"name": "HSE06, without phonons or spin–orbit coupling", "program": "dft", "known_error": "In our tests HSE06 left no gap in two magnets that are measured to have one of about 1 eV or more."}, "notes": ["The calculation keeps the crystal's symmetry, so it could miss a gap that needs orbitals or charges to order, or atoms to pair.", "The remaining notes are on the crystal's structure and ground state.", "r²SCAN leaves the 4f electron of trivalent Ce at the Fermi level, which can make an insulator a metal. A partly filled 4f shell has several states in r²SCAN, and a calculation can end in one that is up to 0.1 eV per atom above the lowest.", "Without a U, r²SCAN+rVV10 can turn an insulating oxide or halide with moments into a metal.", "r²SCAN+rVV10 can give a metal moments that are too large, or that the real one lacks, and can choose the wrong order."], "values": {"band_gap_eV": 0.0}, "structure": {"cell": {"a": 4.261, "c": 9.984}, "sites": [["Ce", "2d", "1/3", "2/3", 0.1669], ["As", "1a", 0, 0, 0], ["Br", "2d", "1/3", "2/3", 0.6519]], "relaxed_in": "r²SCAN+rVV10", "starting_structure": "a calculated one from the Open Quantum Materials Database"}, "ground_state": {"method": "r²SCAN+rVV10", "program": "dft", "energy_above_hull_meV_per_atom": 0, "band_gap_eV": 0.0, "magnetic_order": "antiferromagnetic"}, "run_times": {"this_property": ["HSE06 single point with band energies (10 atoms, 72 k-points, bands at 7 k-points, spin-polarised): 35 min on 16 vCPUs (Intel Xeon).", "PBEsol+U single point, 2 runs (10 atoms, 8 k-points, spin-polarised): 26 to 42 s each on 4 vCPUs (Intel Xeon).", "PBEsol+U search for the lowest filling of the orbitals (10 atoms, 8 k-points, spin-polarised, light settings): 2.5 min on 4 vCPUs (Intel Xeon).", "HSE06 single point with band energies, with its SCF unconverged, 2 runs (10 atoms, 72 k-points, bands at 7 k-points, spin-polarised): 6.0 to 12 min each on 32 vCPUs (Intel Xeon).", "Together these used 19 vCPU-hours."]}}